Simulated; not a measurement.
{"formula": "LiAcPd2Ge2", "space_group": "P-3m1", "property": "Bader charges", "method": {"name": "r²SCAN, with Bader's analysis of the density", "program": "our DFT code", "known_error": "In our tests on over 100 crystals, our DFT code's and VASP's mean charges of an element differed by 0.01 e in the median, and by about 0.3 e at most, in perchlorates, where our DFT code's match a calculation with all the electrons."}, "notes": ["A Bader charge is not an oxidation state: in a salt it's usually smaller, and in an alloy it also counts how the atoms share the space.", "Our own script averages the atoms' charges, and gives any maximum of the density on a bond between two like atoms of a non-metal or metalloid to those atoms.", "Electrons between the atoms, as in an electride, count as an atom's unless the density has a maximum there.", "The values leave out spin–orbit coupling."], "structure": {"cell": {"a": 4.339, "c": 7.228}, "sites": [["Li", "1a", 0, 0, 0], ["Ac", "1b", 0, 0, 0.5], ["Pd", "2d", "1/3", "2/3", 0.1351], ["Ge", "2d", "1/3", "2/3", 0.7898]], "relaxed_in": "r²SCAN", "starting_structure": "a calculated one from the Alexandria database"}, "values": {"mean_charges_e": {"Li": 0.86, "Ac": 1.69, "Pd": -0.82, "Ge": -0.45}, "mean_basin_volumes_Å3": {"Li": 3.3, "Ac": 26.5, "Pd": 22.4, "Ge": 21.6}}, "ground_state": {"method": "r²SCAN", "program": "our DFT code", "energy_above_hull_meV_per_atom": 0, "magnetic_order": "none"}, "run_times": {"this_property": ["Our DFT code, r²SCAN single point with Bader charges (6 atoms, 972 k-points): 36 s on 4 vCPUs (Intel Xeon)."]}}